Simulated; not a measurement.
{"formula": "C13H10Cl2O3S", "space_group": "P-1", "property": "spin–orbit splittings at the band edges", "method": {"name": "r²SCAN with spin–orbit coupling", "program": "dft", "known_error": "In our tests on 11 semiconductors with no atom heavier than tellurium, r²SCAN's split-off energies were typically 5% under the measured ones (in Carrier and Wei, arXiv:cond-mat/0403409), while its gaps are usually too narrow, and its spin splittings have had only one test against measurement (Sakano et al., arXiv:1205.3005)."}, "notes": ["The bands, and so the gap, were made self-consistent with spin–orbit coupling, with no atom moved.", "The crystal has an inversion, which with time reversal keeps every level twofold, so no band's spins are split.", "Coordinates of k are in the reciprocal axes of the conventional cell.", "The remaining notes are on the crystal's structure and ground state.", "In a crystal of molecules, the gap in r²SCAN+rVV10 was typically 35 to 45% narrower than by G₀W₀ in our tests."], "values": {"r²SCAN_gap_without_the_coupling_eV": 3.93, "r²SCAN_gap_with_the_coupling_eV": 3.93, "valence_top_at": "zone-boundary point k = (0.5, −0.5, 0)", "conduction_bottom_at": "zone-boundary point k = (0.5, −0.5, 0.5)", "valence_spin_splitting_meV": 0, "valence_spin_splitting_coefficient_α_eV_Å": 0, "conduction_spin_splitting_meV": 0, "conduction_spin_splitting_coefficient_α_eV_Å": 0}, "structure": {"cell": {"a": 7.712, "b": 8.33, "c": 10.471, "alpha": 99.31, "beta": 94.83, "gamma": 105}, "sites": [["C", "2i", 0.0404, 0.2664, 0.0576], ["C", "2i", 0.0476, 0.5975, 0.7459], ["C", "2i", 0.0721, 0.3287, 0.1922], ["C", "2i", 0.1147, 0.7198, 0.0139], ["C", "2i", 0.1726, 0.1892, 0.9924], ["C", "2i", 0.2005, 0.5843, 0.8202], ["C", "2i", 0.2427, 0.913, 0.4534], ["C", "2i", 0.2361, 0.6455, 0.9543], ["C", "2i", 0.2672, 0.7577, 0.4006], ["C", "2i", 0.3018, 0.9885, 0.5833], ["C", "2i", 0.3481, 0.6735, 0.4812], ["C", "2i", 0.3837, 0.9034, 0.6625], ["C", "2i", 0.4045, 0.7449, 0.612], ["H", "2i", 0.0231, 0.5497, 0.6416], ["H", "2i", 0.1165, 0.1204, 0.8937], ["H", "2i", 0.1406, 0.7697, 0.1179], ["H", "2i", 0.1924, 0.3192, 0.2483], ["H", "2i", 0.2151, 0.103, 0.0485], ["H", "2i", 0.2245, 0.7026, 0.2984], ["H", "2i", 0.2949, 0.2878, 0.986], ["H", "2i", 0.2852, 0.1114, 0.6218], ["H", "2i", 0.3554, 0.6342, 1.0106], ["H", "2i", 0.3669, 0.5512, 0.4435], ["O", "2i", 0.2588, 0.3813, 0.6235], ["O", "2i", 0.4769, 0.4531, 0.8271], ["O", "2i", 0.486, 0.6618, 0.6935], ["S", "2i", 0.3537, 0.4986, 0.7393], ["Cl", "2i", 0.1379, 0.0182, 0.3549], ["Cl", "2i", 0.4629, 0.9969, 0.8233]], "relaxed_in": "r²SCAN+rVV10", "starting_structure": "a measured one from the Crystallography Open Database"}, "ground_state": {"method": "r²SCAN+rVV10", "program": "dft", "energy_above_hull_meV_per_atom": 261, "magnetic_order": "none"}, "notes_on_the_results": {"notes": ["Without the coupling, neither edge is a threefold level that lies clear of the other bands, so no split-off energy is given."]}, "run_times": {"this_property": ["r²SCAN single point, 2 runs (58 atoms): 19 s (18 k-points) and 33 s (75 k-points) on 16 vCPUs (Intel Xeon).", "r²SCAN single point with band energies, 3 runs (58 atoms, 18 k-points): from 25 s (bands at 31 k-points) to 58 s (bands at 95 k-points) on 16 vCPUs (Intel Xeon), summing to 1.9 min.", "r²SCAN+SOC single point with band energies (58 atoms, 18 k-points, with a search for the band edges over many further k-points): 71 s on 16 vCPUs (Intel Xeon).", "Together these used 62 vCPU-minutes."]}}